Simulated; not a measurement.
{"material": "amorphous ZrO₂", "defect": "Na in place of Zr", "method": "These results are calculated by density functional theory, in the hybrid HSE06 unless a key names another functional. The film is modelled by 6 periodic cells, with no surface, which were chosen from 12 for a low energy and a wide gap. First the learned potential PET-MAD-S 1.6 quenched them from the melt at about 70 K/ps, with springs to keep hot anions from pairing. r²SCAN then aged each by keeping whichever of over 100 local disturbances lowered it, and r²SCAN+rVV10 relaxed it to zero stress. Plain r²SCAN then relaxed its atoms once more. Each site is a random Zr atom of a cell. The film only relaxes about the defect, and isn't melted or annealed with it, so an impurity that was there during growth may be bonded otherwise. Our plane-wave PAW DFT code relaxed each charge at fixed volume and spin, first in r²SCAN (500 eV) from distorted starts and from the neighbouring charges' structures, and then in HSE06 (450 eV) from the best of those, at Γ. Spin–orbit coupling and zero-point motion are left out. Charged cells have Kumagai and Oba's correction, and vertical levels that of Gake et al., both in our own code, with the film's dielectric constants from perturbation theory in r²SCAN, at Γ in one to three of its cells.", "known_error": "In our tests, mostly on vacancies, H and main-group guests in oxides and nitrides, a site's thermodynamic level in HSE06 moved by 0.05 eV in VASP at the same structures (root mean square), by 0.2 in a cell four times as large, and by 0.2 with 60% more starts, which moved a mean of six sites by 0.1. Most hardly moved, and a few by 1 eV or more. Those starts moved HSE06's vertical levels by 0.4 eV, and formation energies in both HSE06 and r²SCAN by 0.2, apart from two sites in Si₃N₄. Where we compared them, HSE06's gaps of such cells lay from about 1.5 eV under measured ones (SiO₂ and AlN) to about 1 over (Nb₂O₅), so whether a level near an edge is in a real film's gap isn't settled.", "check_against_measurements": "In HSE06, eleven vertical levels in amorphous oxides were 0.9 eV from measured absorption, photoemission and detrapping energies (root mean square), which misses our bar of 0.6, though an absorption also has the attraction that these leave out. The error in a change was 1.2 eV, against 2.1 for predicting none. HSE06's thermodynamic levels in two silicate glasses failed against redox potentials in melts: under 80% of pairs were in order, and changes were worse than predicting none. A melt compensates each charge and these cells don't, and the errors follow the defect's charge, by about 1 eV for each unit.", "definitions": "A level is the Fermi level at which two relaxed charges are equal in energy, whatever barrier lies between them. A vertical level keeps the atoms of its first charge, and has no attraction between electron and hole. Each method's edges are its own highest filled and lowest empty levels of the same cell with nothing added. They can be tail states, and they and the film's own traps can lie on the miscoordinated atoms that a fast quench leaves. U is the level at which a charge gains an electron less that at which it loses one. It is given only at sites where every carrier is on or beside the defect, and the spin on the Na changes in both steps with no bond between anions made or broken, so its mean needn't be the difference of the mean levels. A carrier counts as spread if under about half of it lies in a sphere of 15 atoms' volume. So small a cell can't hold a shallow, hydrogen-like state. A state with no unpaired electron is spin-restricted. Each method has its own state of each charge, which is the lowest that it found, except that one with a spread carrier has to be 0.7 eV lower to count, and one with a carrier trapped elsewhere 0.5 eV. Charges that weren't tried can be lower, as the film itself can trap further carriers. A bond is any contact within 0.45 Å of the covalent radii's sum that no third atom bridges at over 80°. Formation energies have the Fermi level at the method's own valence edge, and exchange atoms with bcc Na and ω-Zr. They leave out what the glass itself gained, where undoing the defect shows a gain. If the Na held all the change, its formal valence would be the charge plus 4.", "charges_tried": ["−1", "−2", "−3"], "sites": 6, "levels": [{"charges": "−1/−2", "above_valence_edge_in_hse06_ev": {"mean": 2.36, "standard_deviation": 0.19, "sites": 6}, "below_conduction_edge_in_hse06_ev": {"mean": 2.85, "standard_deviation": 0.11, "sites": 6}, "above_valence_edge_by_site_in_hse06_ev": [2.42, 2.49, 2.36, 2.03, 2.58, 2.26], "above_valence_edge_in_r2scan_ev": {"mean": 1.37, "standard_deviation": 0.18, "sites": 6}, "notes_on_hse06": ["At all 6 sites the spin changes on the atoms beside the Na, and hardly on the Na itself."]}, {"charges": "−2/−3", "above_valence_edge_in_hse06_ev": {"mean": 1.55, "standard_deviation": 0.13, "sites": 6}, "below_conduction_edge_in_hse06_ev": {"mean": 3.66, "standard_deviation": 0.14, "sites": 6}, "above_valence_edge_by_site_in_hse06_ev": [1.45, 1.78, 1.47, 1.53, 1.48, 1.62], "above_valence_edge_in_r2scan_ev": {"mean": 0.94, "standard_deviation": 0.12, "sites": 6}, "notes_on_hse06": ["At all 6 sites the spin changes on the atoms beside the Na, and hardly on the Na itself."]}, {"charges": "−1/−3", "above_valence_edge_in_hse06_ev": {"mean": 1.95, "standard_deviation": 0.12, "sites": 6}, "below_conduction_edge_in_hse06_ev": {"mean": 3.25, "standard_deviation": 0.06, "sites": 6}, "above_valence_edge_by_site_in_hse06_ev": [1.93, 2.13, 1.92, 1.78, 2.03, 1.94], "above_valence_edge_in_r2scan_ev": {"mean": 1.16, "standard_deviation": 0.13, "sites": 6}}], "vertical_levels": [{"from_charge": "−2", "to_charge": "−3", "above_valence_edge_in_hse06_ev": {"mean": 3.67, "standard_deviation": 0.29, "sites": 6}, "below_conduction_edge_in_hse06_ev": {"mean": 1.54, "standard_deviation": 0.22, "sites": 6}, "above_valence_edge_by_site_in_hse06_ev": [3.88, 3.9, 3.17, 3.47, 3.72, 3.86]}], "states_in_hse06": [{"charge": "−1", "sites_by_where_its_carriers_lie": {"on or beside the defect": 6}, "sites_where_it_is_the_lowest_of_the_charges_tried_somewhere_in_the_gap": 6, "sites_by_unpaired_electrons": {"0": 6}, "sites_with_a_new_bond_between_anions": {"O–O": 6}, "bonds_of_the_added_Na": {"O": {"mean_number": 6.2, "mean_length_angstrom": 2.34}}, "formation_energy_in_r2scan_ev": {"mean": 10.4, "standard_deviation": 0.43, "sites": 6}}, {"charge": "−2", "sites_by_where_its_carriers_lie": {"on or beside the defect": 6}, "sites_where_it_is_the_lowest_of_the_charges_tried_somewhere_in_the_gap": 0, "sites_by_unpaired_electrons": {"1": 6}, "sites_by_element_with_most_spin": {"O": 6}, "spin_on_the_added_Na_where_the_state_has_unpaired_electrons": {"mean": 0.0, "standard_deviation": 0.0, "sites": 6}, "bonds_of_the_added_Na": {"O": {"mean_number": 6.3, "mean_length_angstrom": 2.35}}, "formation_energy_in_r2scan_ev": {"mean": 11.78, "standard_deviation": 0.42, "sites": 6}}, {"charge": "−3", "sites_where_it_is_the_lowest_of_the_charges_tried_somewhere_in_the_gap": 6, "sites_by_unpaired_electrons": {"0": 6}, "bonds_of_the_added_Na": {"O": {"mean_number": 6.0, "mean_length_angstrom": 2.31}}, "formation_energy_in_r2scan_ev": {"mean": 12.72, "standard_deviation": 0.39, "sites": 6}}], "film": {"cells": 6, "atoms_in_a_cell": {"O": 72, "Zr": 36}, "atoms_of_all_its_cells_by_number_of_bonds_in_r2scan": {"O": {"2": 12, "3": 262, "4": 156, "5": 2}, "Zr": {"5": 6, "6": 79, "7": 109, "8": 21, "9": 1}}, "density_in_r2scan_rvv10_g_per_cm3": 5.51, "static_dielectric_constant_in_r2scan": 21.55, "electronic_dielectric_constant_in_r2scan": 4.72, "gap_in_hse06_ev": 5.21, "gap_in_r2scan_ev": 4.05, "cells_found_to_trap_one_hole_stably_with_nothing_added_in_hse06": "6 of 6", "level_of_that_hole_above_valence_edge_in_hse06_ev": {"mean": 0.97, "standard_deviation": 0.06, "sites": 6}, "cells_found_to_trap_one_electron_stably_with_nothing_added_in_hse06": "6 of 6", "level_of_that_electron_above_valence_edge_in_hse06_ev": {"mean": 4.61, "standard_deviation": 0.12, "sites": 6}}, "run_times": ["a batch of r²SCAN relaxations in our DFT code, 95 runs (108 atoms): 10 to 534 s each on 16 vCPUs (AMD EPYC).", "a batch of HSE06 relaxations in our DFT code, 45 runs (108 atoms): 42 to 1,132 s each on 16 vCPUs (AMD EPYC).", "a batch of HSE06 single points in our DFT code, 6 runs (108 atoms): 41 to 136 s each on 16 vCPUs (AMD EPYC)."]}